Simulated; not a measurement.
{"step": "a step that breaks C181–H283 and C181–H284 and forms C160–C181, Si175–C181 and H283–H284, which the search gave in place of C–H + H on an anion → bare C + H₂, in a cell of charge +1", "site": "a dangling bond on C, backed by three Si (a C adatom over a second-layer C)", "place": "0.5 Å into the amorphous SiO₂ from interface 1, the Si face, (0001), of 4H-SiC under SiO₂", "stack": "SiO₂ on the polar faces of 4H-SiC", "model": "The clean cell has 282 atoms and is 11.1 × 11.1 Å in the plane. It repeats 15 Å of 4H-SiC and 11 Å of amorphous SiO₂, with no vacuum. In the plane the 4H-SiC has r²SCAN's lattice constant (a = 3.078 Å). The film is one small, fully bonded network of about 2.2 g/cm³, which stands in for the glass. Interface 1 has 11 Si–O bonds to the film, with one C adatom on three Si. Interface 2 has eight C–Si and three C–O bonds to the film. The cell is one of 48 networks that were annealed by switching bonds under a model of springs, with eight H atoms on chosen sorts of site. The learned potential PET-MAD relaxed the lowest, and r²SCAN chose among eight for a low energy, a clean gap, a small field in the channel and a usual density. The cell was aged until 47 anneals and pushes with PET-MAD proposed nothing that r²SCAN put 0.01 eV lower. r²SCAN then relaxed its atoms and its period. A real interface has many local structures, and this is only one.", "method": "Plane-wave PAW DFT in our DFT code, with waves that fade out about a cutoff of 510 eV and end at 561, the one k-point (¼, ¼, ¼) and 0.01 eV of Gaussian smearing. A model of springs sketched routes for this step, with its possible partners and the sides from which they meet. PET-MAD and another learned potential followed those, and proposed 7 routes. The meta-GGA r²SCAN took a single point at each one's top, and relaxed the ends of each, with all atoms free in a fixed lattice. It ran a climbing-image nudged elastic band of five inner images on 2 of them, and the one with about the lowest top is given, with a preference for the named bonds and for low ends. The screened hybrid HSE06 then relaxed that route's ends and band again. The values in the double range-separated hybrid HISS are single points on HSE06's structures. A charge's periodic images are removed by this study's own solution of Komsa and Pasquarello's model for layered dielectrics. A band edge is the bulk's in the same functional, lined up by the potential in its layer. Every functional's start, top and end were solved with a search for lower electronic states. This is one step at one site of one model, and another mechanism can be lower. The energies have no vibrations, tunnelling or temperature.", "known_errors": "Against 10 measured activation energies of H₂'s reaction with dangling bonds and of the H's loss, with zero-point terms, HSE06 was 0.35 eV off on average (16% of their size). That missed our marks, but beat predicting no change between like cases. The others' mean misses were: HISS 0.36 eV (17%), r²SCAN 0.39 eV (18%). At the Si and Ge of a channel, its barriers counted from H₂ in the gas were on average 0.33 eV too low (21%), and its energies to free an H atom 0.48 eV too high (18%). Some of the measured barriers count from H₂ dissolved in the oxide, which could move that first error by 0.1 eV (6%) either way. Those are all in Si, SiGe, SiC or SiO₂, and no other material's, passivant's or step's energy was checked. This stack's HSE06 barrier for holes from 4H-SiC into amorphous SiO₂, at its (0001) face, is 0.64 eV (23%) under the median of 4 laboratories' measurements, which span 1.1 eV. This stack's HSE06 barrier for electrons from the valence edge of 4H-SiC into amorphous SiO₂, at its (0001) face, is 0.72 eV (12%) under one laboratory's measurement. In 162 cases drawn at random, a wider search from another seed found a top over 0.1 eV lower in r²SCAN for 11, by up to 1.05 eV (65% of its barrier). In 124 cases, VASP's r²SCAN barrier on the same structures differed by 0.01 eV on average (0.9%). A site alone was relaxed once from the clean stack's structure, with no search for lower forms. ", "notes": ["The path was begun for the named step, so a more direct one between these ends can be much lower.", "In HSE06 and r²SCAN the step between the relaxed ends differs from its name, as H284 starts bonded to C181, C160–C181 also forms and Si175–C181 also forms.", "In HSE06 the path passes a well of at least 1.42 eV, which may come from a detour of the band, and only one of its tops was climbed.", "In r²SCAN the path passes a well of at least 0.21 eV, so it is more than one step, and only one of its tops was climbed."], "conventions": "The reaction energy is the end's less the start's. Each is this route's own local minimum, with the reactants or the products side by side, and their lowest form can lie well under it. Atoms keep their numbers in the clean stack, but for added ones and the site's own H, which follow those, and z runs across the layers. Each near atom is given in one periodic image, so a bond may cross the cell's edge. An IAO charge is an atom's charge in our DFT code's intrinsic atomic orbitals. This thin cell's gap is wider than the bulk's, so it can hold a carrier on atoms that it would leave in a thick layer.", "bonds_in_HSE06": {"broken": ["C181–H283", "C181–H284"], "formed": ["C160–C181", "Si175–C181", "H283–H284"]}, "barrier_eV": {"HSE06": 3.04, "HISS": 3.22, "r²SCAN": 2.95}, "reverse_barrier_eV": {"HSE06": 0.94, "HISS": 1.06, "r²SCAN": 0.94}, "reaction_energy_eV": {"HSE06": 2.1, "HISS": 2.16, "r²SCAN": 2.01}, "eV over the neutral dangling bond alone, H₂ in the gas and a hole at the valence edge of 4H-SiC": {"start": {"HSE06": -4.53, "HISS": -4.99, "r²SCAN": -4.02}, "top": {"HSE06": -1.49, "HISS": -1.76, "r²SCAN": -1.07}, "end": {"HSE06": -2.43, "HISS": -2.83, "r²SCAN": -2.01}}, "agreement_of_the_functionals": {"spread_of_the_barrier": "0.27 eV, or 9% of HSE06's barrier", "all_give_the_reaction_energy_one_sign": true}, "paths": {"HSE06": {"distance_along_it_angstrom": [0.0, 1.75, 3.69, 6.12, 8.53, 10.32, 13.35], "uncorrected_energy_eV": [0.0, 1.21, 0.25, 1.71, 0.29, 3.0, 2.11], "lengths_angstrom": {"C160–C181": [2.48, 2.49, 2.52, 2.3, 2.53, 2.03, 1.67], "Si175–C181": [3.22, 2.25, 3.25, 2.04, 3.24, 2.02, 1.9], "C181–H283": [1.08, 1.12, 1.08, 1.09, 1.08, 1.5, 3.2], "C181–H284": [1.1, 1.07, 1.1, 2.56, 1.11, 1.74, 3.01], "O278–H284": [3.11, 3.06, 3.08, 2.52, 3.07, 2.94, 4.78], "H283–H284": [1.77, 1.69, 1.71, 1.63, 1.7, 0.79, 0.74]}}, "r²SCAN": {"distance_along_it_angstrom": [0.0, 2.09, 4.31, 6.81, 8.24, 9.37, 12.61], "uncorrected_energy_eV": [0.0, 0.39, 0.18, 1.83, 1.94, 2.9, 2.02], "lengths_angstrom": {"C160–C181": [2.49, 2.48, 2.52, 2.31, 2.31, 2.04, 1.69], "Si175–C181": [3.22, 2.12, 3.27, 2.05, 2.03, 1.99, 1.91], "C181–H283": [1.08, 1.12, 1.08, 1.09, 1.09, 1.37, 3.22], "C181–H284": [1.1, 1.08, 1.1, 2.58, 2.64, 2.08, 3.01], "O278–H284": [3.08, 3.19, 3.08, 2.51, 3.04, 2.89, 4.8], "H283–H284": [1.77, 1.72, 1.73, 1.66, 1.7, 0.83, 0.74]}}}, "hydrogen's_vibrations_in_r²SCAN": {"moving_atoms_with_all_others_held": ["H283", "H284"], "harmonic_modes_per_cm": {"start": [629, 855, 954, 1336, 2865, 3049], "top": [379, 426, 586, 729, 1241, 2972], "end": [215, 329, 337, 352, 385, 4398]}, "note": "The top's unstable mode needs atoms that are held here, so it isn't among these, and the top's zero-point term keeps a mode too many.", "zero_point_energy_to_add_eV": {"barrier": {"H": -0.208, "D": -0.147}, "reverse_barrier": {"H": 0.02, "D": 0.014}, "reaction_energy": {"H": -0.228, "D": -0.161}}}, "rates": {"about": "Estimates as (kT/h) exp(−barrier/kT), with any zero-point term above, and with no entropy or tunnelling. They are for atoms that already lie as at that end, so the supply of a reactant isn't in them. A barrier under 0.15 eV has none, nor has a path with no top between its ends, or an end that is held or that lies over a dip. The isotope ratio is from the harmonic partition functions of the modes above. An error of 0.1 eV is a factor of 18 at 125 °C, and of 6 at 400 °C.", "forward at 125 °C": {"log10_per_second": {"HSE06": -22.9, "HISS": -25.2, "r²SCAN": -21.8}, "spread_in_decades": 3.4, "rate_over_that_with_D_for_every_moving_H": 4.2}, "forward at 400 °C": {"log10_per_second": {"HSE06": -8.1, "HISS": -9.4, "r²SCAN": -7.4}, "spread_in_decades": 2.0, "rate_over_that_with_D_for_every_moving_H": 2.0}, "reverse at 125 °C": {"log10_per_second": {"HSE06": 0.8, "HISS": -0.8, "r²SCAN": 0.8}, "spread_in_decades": 1.6, "rate_over_that_with_D_for_every_moving_H": 1.3}, "reverse at 400 °C": {"log10_per_second": {"HSE06": 6.0, "HISS": 5.1, "r²SCAN": 6.0}, "spread_in_decades": 0.9, "rate_over_that_with_D_for_every_moving_H": 1.3}}, "electrons_in_HSE06": {"gap of 4H-SiC, eV": 3.13, "start": {"iao_charges": {"H283": 0.21, "H284": 0.17, "C181": -0.79, "O278": -0.93}, "localised orbitals over the valence edge of 4H-SiC": [{"eV": 2.19, "spin": "both", "filling": 0.0, "largest_shares": {"Si175": 0.36, "C159": 0.06, "H284": 0.06, "C157": 0.06}}]}, "top": {"iao_charges": {"H283": 0.13, "H284": 0.16, "C181": -0.66, "O278": -0.93}}, "end": {"iao_charges": {"H283": 0.02, "H284": -0.01, "C181": -0.64, "O278": -0.93}}}, "ends_in_HSE06": {"start": [{"atom": "H283", "bonds_angstrom": {"C181": 1.083}}, {"atom": "H284", "bonds_angstrom": {"C181": 1.1}}, {"atom": "C181", "bonds_angstrom": {"H283": 1.083, "H284": 1.1, "Si178": 1.963, "Si176": 1.976}, "bond_angles_degrees": [85.7, 105.9, 107.0, 108.0, 123.4, 124.1]}, {"atom": "O278", "bonds_angstrom": {"Si215": 1.614, "Si200": 1.621}, "bond_angles_degrees": [139.2]}], "end": [{"atom": "H283", "bonds_angstrom": {"H284": 0.745}}, {"atom": "H284", "bonds_angstrom": {"H283": 0.745}}, {"atom": "C181", "bonds_angstrom": {"C160": 1.672, "Si178": 1.897, "Si176": 1.899, "Si175": 1.905}, "bond_angles_degrees": [62.9, 63.0, 63.2, 100.6, 101.2, 101.4]}, {"atom": "O278", "bonds_angstrom": {"Si215": 1.611, "Si200": 1.62}, "bond_angles_degrees": [140.0]}]}, "near_atoms_in_HSE06_angstrom": {"start": {"H284": [0.01, -0.19, -0.91], "H283": [0.45, 1.46, -0.46], "C181": [0.28, 0.8, -1.3], "O244": [0.08, -0.6, 1.84], "Si200": [-0.02, -2.22, 1.75], "O247": [0.33, 2.1, 2.05], "O278": [-1.15, -2.61, 0.66], "H191": [1.79, -2.61, 0.48], "Si175": [-0.34, -1.78, -3.13], "Si176": [-0.98, 1.17, -2.77], "O230": [-3.03, -0.74, -1.06], "Si178": [1.61, 0.51, -2.72], "O190": [1.39, -2.84, 1.33], "C160": [0.09, -0.12, -3.6], "O277": [0.94, 3.62, -1.2], "O281": [3.99, 0.21, 1.69], "O227": [-0.47, -2.92, 3.14], "Si215": [-2.4, -3.63, 0.49], "C163": [-0.72, 2.92, -3.4], "Si179": [0.98, 3.45, -2.83], "O226": [4.46, 0.1, -0.98], "C153": [2.2, 2.17, -3.38], "O253": [-2.56, -3.92, -1.08], "H183": [3.72, 2.75, -1.31], "O232": [-3.72, -2.9, 1.09], "Si211": [4.88, 0.74, 0.46], "O250": [-2.13, -5.07, 1.19]}, "top, those over 0.1 Å from the start": {"H284": [0.0, 0.0, 0.0], "H283": [0.27, 0.65, -0.36], "C181": [0.11, 0.08, -1.73], "Si175": [-0.28, -1.58, -2.82], "Si176": [-1.04, 1.13, -2.93], "Si178": [1.67, 0.44, -2.87], "C160": [0.12, -0.05, -3.76]}, "end, those over 0.1 Å from the start": {"H284": [2.04, 0.88, 0.11], "H283": [1.99, 1.62, -0.01], "C181": [0.08, -0.01, -2.0], "Si175": [-0.32, -1.68, -2.82], "Si176": [-1.11, 1.15, -2.92], "Si178": [1.72, 0.44, -2.85]}}, "other_routes_in_r²SCAN": ["Its top lies 0.00 eV over the given one's, and in it C160–C181 also forms."], "run_times": ["r²SCAN relaxation in our DFT code (282 atoms): 48 s on 16 vCPUs (AMD EPYC).", "r²SCAN single point with a search for lower states in our DFT code, 5 runs (281 to 283 atoms): 100 to 318 s each on 16 vCPUs (AMD EPYC, Intel Xeon).", "sketches of the reaction's routes from a model of springs: 4 s on 2 vCPUs (AMD EPYC).", "searches for saddles and their ends with a learned potential, and not DFT (283 atoms): 126 s on one shared H100.", "r²SCAN single point in our DFT code, 7 runs (283 atoms): 31 to 108 s each on 16 vCPUs (AMD EPYC, Intel Xeon).", "r²SCAN relaxation of a reaction's end in our DFT code, 15 runs (281 to 283 atoms): 57 to 255 s each on 16 vCPUs (AMD EPYC, AMD EPYC 9755, Intel Xeon).", "search of the reaction's routes with the learned potential PET-MAD (283 atoms): 1,156 s on 16 vCPUs (AMD EPYC).", "r²SCAN elastic band in our DFT code, 2 runs (283 atoms): 1,108 to 2,007 s each on 16 vCPUs (AMD EPYC, AMD EPYC 9755).", "HSE06 relaxation in our DFT code (282 atoms): 221 s on 16 vCPUs (AMD EPYC).", "HSE06 single point with a search for lower states in our DFT code, 2 runs (281 to 282 atoms): 29 to 31 s each on one H200.", "HSE06 relaxation of a reaction's end in our DFT code, 2 runs (283 atoms): 151 to 396 s each on 16 vCPUs (AMD EPYC, Intel Xeon).", "HSE06 elastic band in our DFT code (283 atoms): 4,552 s on 32 vCPUs (Intel Xeon).", "HSE06 single point with a search for lower states in our DFT code, 3 runs (283 atoms): 30 s each on one H100.", "HSE06 relaxation of a reaction's end in our DFT code (281 atoms): 18 s on one H200.", "HISS single point with a search for lower states in our DFT code, 3 runs (283 atoms): 45 to 53 s each on one H100.", "HISS single point with a search for lower states in our DFT code, 2 runs (281 to 282 atoms): 45 to 53 s each on one H200.", "r²SCAN displacements of hydrogen in our DFT code, 3 runs (283 atoms): 170 to 318 s each on 16 vCPUs (AMD EPYC)."]}